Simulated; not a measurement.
{"formula": "MnNi2Ir", "space_group": "P4/mmm", "property": "magnetocrystalline anisotropy and orbital moments", "method": {"name": "r²SCAN with spin–orbit coupling, in the projected form, by second variation, summed by tetrahedra", "program": "dft", "known_error": "On 20 ferromagnetic metals in our tests, given their measured structures and orders, it had the measured easy direction for 16 and the anisotropy constant within a factor of two for 10, but another order can reverse its sign. r²SCAN has no unique form for spins that can tilt. On 60 random magnets with small cells, in the DFT code but with smearing, older PAW data and coarser k-meshes, the spin–orbit part in its multicollinear form, which we trust less, differed from the projected form's by a median of 21%, and had the other sign for 6. In the projected form, second variation came within 10% of self-consistent runs for 56 of the 58 of those that had both."}, "notes": ["These values belong to the calculated collinear order, which may well not be the real one, and another order would have others.", "The anisotropy field is 2K/M, the magnetic hardness is √(K/μ₀M²), and the bound on the energy product is for a coercivity as large as that field.", "With so heavy an element, second variation can be a third off a self-consistent result.", "The anisotropy is for 0 K, and includes the dipolar energy. We haven't tested the orbital moments against measurements.", "The remaining notes are on the crystal's structure and ground state.", "r²SCAN can give a metal moments that are too large, or that the real one lacks, and can choose the wrong order."], "caution": "The crystal's structure or ground state is in some doubt; see the notes after the results.", "values": {"anisotropy_constant_MJ_per_m3": 8.69, "anisotropy_energy_meV_per_magnetic_atom": 0.88, "easy_axis": "c", "direction_is_clear_of_the_k_point_error": true, "anisotropy_field_T": 19, "magnetic_hardness_parameter": 2.91, "bound_on_the_energy_product_kJ_per_m3": 257, "spin_magnetisation_T": 1.14, "orbital_moments_μB": {"spins along c": {"Mn": 0.094, "Ni": 0.042, "Ir": -0.068}, "spins along a": {"Mn": 0.049, "Ni": 0.04, "Ir": -0.059}}}, "structure": {"cell": {"a": 3.638, "c": 3.667}, "sites": [["Mn", "1a", 0, 0, 0], ["Ni", "2e", 0, 0.5, 0.5], ["Ir", "1c", 0.5, 0.5, 0]], "relaxed_in": "r²SCAN", "starting_structure": "a calculated one from the Alexandria database"}, "ground_state": {"method": "r²SCAN", "program": "dft", "energy_above_hull_meV_per_atom": 65, "magnetic_order": "ferromagnetic", "kind_of_order_is_decided_in_this_method": false}, "notes_on_the_results": {"notes": ["Spin–orbit coupling is added to the collinear state by second variation. In r²SCAN the spin moments within atomic spheres are Mn 3.45, Ni 0.58, Ir 0.24 μB. The magnetic atoms are taken to be those of Mn and Ni.", "The easy axis is c. Spins at right angles to it, along a, cost 0.88 meV per magnetic atom more, so K = 8.69 MJ/m³, to within about 0.55 from the k-points and how they are summed.", "In meV per magnetic atom, the energy along a less that along c is made of +0.98 from spin–orbit coupling in second variation with smearing, −0.11 from removing the smearing and +0.00 from the dipolar fields between the atoms (without a sample's shape). Half the change in each element's spin–orbit energy is Mn −0.11, Ni +0.10, Ir +0.88. That splits what two elements cause together equally between them, and would add up to the first part if second order were exact.", "Orbital moments are means over a site's atoms, projected on orthogonalised (Löwdin) atomic orbitals, in second variation, and positive where parallel to the atom's spin.", "The dipolar part is summed over the spin density of the run without spin–orbit coupling. It leaves out each atom's field on itself, taking an atom to be all the points that lie nearest to it.", "In its projected form, r²SCAN sees the spin density only along the direction that is being tested, so a tilt of the spins away from that direction has no exchange field.", "The finest k-mesh has 5,488 points. The directions' energies are summed on it by tetrahedra, which have no smearing but converge more slowly with the k-mesh. The density, the spin and orbital moments and the elements' shares have a Gaussian smearing of 0.1 eV. The PAW data and the cutoff, of 627 eV, are the defaults of the DFT code.", "The remaining notes are on the crystal's structure and ground state.", "The magnetic order is undecided, since the lowest states are too close to rank with confidence."]}, "run_times": {"this_property": ["r²SCAN single point (4 atoms, 686 k-points, spin-polarised): 11 s on 4 vCPUs (Intel Xeon).", "NumPy and SciPy, dipolar sum over the spin density: 2 s on 4 vCPUs (Intel Xeon).", "r²SCAN single point with force-theorem magnetic anisotropy, continued from the converged state (4 atoms, 686 k-points, 5,488-point k-mesh for the non-self-consistent bands, spin-polarised): 81 s on 4 vCPUs (Intel Xeon).", "Together these used 6.3 vCPU-minutes."]}}